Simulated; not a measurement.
{"kind": "a ferroelectric domain wall's energy and its barrier to moving", "material": "SiC", "phase": "wurtzite (P6₃mc), whose non-polar parent has flat hexagonal layers. That phase is assumed, and needn't be the stable one, nor switch in practice", "condition": "a bulk crystal strained across its polar axis, by −4% in both directions, with c relaxed, as in a film", "wall": "180° wall on (10-10), the zigzag inversion boundary IDB*", "method": "Plane-wave PAW DFT at 0 K, with no applied field and no zero-point energy, in our DFT code, whose builds are named with the runs below. The main method is r²SCAN+rVV10, on whose forces the structures were relaxed. The periodic cell has 36 sites and two walls, and is 23 Å long. Its first two vectors are the single domain's, and its third was free, under that domain's own stress, so that the energies are enthalpies. The two domains were joined at a plane and relaxed, from 3 starts. The learned potential PET-MAD then relaxed 15 shaken or shifted copies of one wall, and found no other low form that passed our tests. The step is a climbing elastic band of 7 images, on which one wall moves by 2.55 Å to its next like place, everywhere at once. PET-MAD relaxed 4 starting paths, and DFT 1 of them, with steps that the potential proposed. All that was done again in r²SCAN and PBEsol, each from its own relaxed crystal. The values in LDA and HSE06 are single points on the main method's structures, stretched to each one's own lattice, which tend to agree better than separate relaxations would. Our DFT code's energies are on a 4×6×1 k-mesh through Γ, where the relaxations had it shifted, at a cutoff of 390 eV. Its search for lower electronic states was on for each of those points, which were closed shells, without spin. A real wall moves far more easily, by small nuclei and with the help of heat.", "numerical_checks": "In a few early wurtzites and PbTiO₃, VASP's wall energies and barriers on the same structures lay within 3% of these. In 19 walls a search three times as wide changed no energy by over 0.1%, and lowered no barrier by over 3.4 mJ/m² (7%). In short cells of 17 wurtzites and PbTiO₃ the RPA's wall energies lay 3 to 14% over r²SCAN's, and its barriers within 9%. In AgI, CuI and CuBr its energies were 25 to 290% higher, and its barriers up to 41%. In nine fluorites its energies lay within 3%, but for the Pbca wall's, which were about 10 mJ/m² (35 to 71%) lower, and its barriers were up to 54% higher. In longer cells GaN's values moved by under 1%, and the energy and barrier of PbTiO₃'s 90° wall by 1.5 and 11%.", "series": ["The 180° wall on (10-10), the zigzag inversion boundary IDB*, in bulk SiC that is strained across its polar axis, changing the biaxial strain"], "lab_check": "No measured barrier or binding energy was found, nor any directly measured wall energy, so those are unchecked. The main method met five of six marks on walls' structure and gap, which were set beforehand. At GaN's (10-10) wall one domain's Ga layers lie 7.5 pm along c from the other's N layers, against a measured 8 ± 1 (7% less), and the wall expands by 4.7 pm, against 0 ± 4, which is the miss (1.7% of the planes' spacing; Labat et al., doi:10.1021/acsnano.5b03857). That plane is lower than (11-20), as is seen. The gap there is unchanged within 0.4%, where luminescence suggests a fall of 0.55% (arXiv:1607.04036). That met its mark only barely, so small changes of a gap shouldn't be trusted. In GaN with 31% Sc, the steps between facing columns are 2% larger for the metals, and 15% smaller for N, than those imaged in a film that its authors modelled at that share (arXiv:2312.08645).", "doubts": ["Some of these results are doubtful; see the notes after them."], "wall_energy_mJ_per_m2": {"r²SCAN+rVV10": 572.4, "r²SCAN": 552.8, "PBEsol": 574.1, "LDA": 595.5, "HSE06": 579.4}, "barrier_to_one_step_mJ_per_m2": {"r²SCAN+rVV10": 1248.9, "r²SCAN": 1244.8, "PBEsol": 1183.4, "LDA": 1221.4, "HSE06": 1272.9}, "agreement": "The methods agree on the sign of the wall's energy, and span 7% of the largest value. The methods agree on the sign of the barrier, and span 7% of the largest value.", "frame": "The wall lies in the xy plane, with the domain A above it and B below, and a step moves it upwards, so that B grows. From the non-polar parent, A's cations are shifted against its anions towards +x, and B's towards −x, and at a 90° wall both towards +z as well. A row is a line of atoms along x.", "in_r²SCAN+rVV10": {"single_domain": {"lattice_Å": {"a": 2.95, "c": 5.083}, "tensile_stress_GPa": {"a": -29.8, "c": 0.0}, "change_of_polarisation_as_the_wall_passes_by_Berry_phases_µC_per_cm2": 420.6}, "expansion_across_the_wall_pm": 1, "offset_of_A's_cation_lattice_from_B's_along_x_and_y_pm": [76, 0], "rows_across_the_wall": {"columns": "element, height above the wall (Å), shift along x (Å) from the middle of its three anions in the basal plane and the two along c", "rows": ["Si -4.3 -0.659", "Si -3.4 -0.666", "Si -1.7 -0.672", "Si -0.9 -0.558", "Si 0.9 0.558", "Si 1.7 0.672", "Si 3.4 0.666", "Si 4.3 0.659", "Si 6.0 0.661"]}, "bonds_and_charges": {"about": "An ion's neighbours are the counter-ions within 1.27 times the mean of its three shortest bonds.", "in_a_domain": {"Si": {"ions_by_number_of_neighbours": {"4": 2}, "shortest_mean_longest_bond_Å": [1.827, 1.84, 1.881], "least_and_most_Bader_charge": [2.96, 2.96]}, "C": {"least_and_most_Bader_charge": [-2.96, -2.96]}}, "within_2.9_Å_of_the_wall": {"Si": {"ions_by_number_of_neighbours": {"4": 4}, "shortest_mean_longest_bond_Å": [1.804, 1.827, 1.88], "least_and_most_Bader_charge": [2.98, 2.99]}, "C": {"least_and_most_Bader_charge": [-2.99, -2.98]}}, "the_same_at_the_top_of_the_step": {"Si": {"ions_by_number_of_neighbours": {"3": 1, "4": 4}, "shortest_mean_longest_bond_Å": [1.763, 1.817, 1.922], "least_and_most_Bader_charge": [2.87, 3.01]}, "C": {"least_and_most_Bader_charge": [-3.04, -2.85]}}}, "step": {"wall's_area_in_the_cell_Å2": 15.0, "images'_energies_meV": [0, 185, 884, 1174, 890, 1006, 1173, 480, 0], "share_of_the_step's_dipole_by_formal_charges": [0.0, 0.06, 0.19, 0.31, 0.45, 0.59, 0.69, 0.89, 1.0], "furthest_move": "Si, by 0.76 Å", "order": "The cell's 2 moving rows go one after another.", "field_that_would_tilt_every_image_below_the_start_to_first_order_MV_per_cm": 47.0}}, "in_r²SCAN": {"lattice_Å": {"a": 2.952, "c": 5.087}, "tensile_stress_GPa": {"a": -29.7, "c": 0.0}, "change_of_polarisation_as_the_wall_passes_by_Berry_phases_µC_per_cm2": 419.4}, "in_PBEsol": {"lattice_Å": {"a": 2.953, "c": 5.094}, "tensile_stress_GPa": {"a": -28.1, "c": 0.0}, "change_of_polarisation_as_the_wall_passes_by_Berry_phases_µC_per_cm2": 420.9}, "band_edges": {"about": "On the k-mesh, with the potentials lined up in the middles of the domains.", "r²SCAN+rVV10": {"gap_of_a_single_domain_eV": 2.123, "gap_of_the_cell_with_walls_eV": 2.261, "shifts_of_its_valence_and_conduction_edges_eV": [-0.04, 0.1]}, "HSE06": {"gap_of_a_single_domain_eV": 2.669, "gap_of_the_cell_with_walls_eV": 2.806, "shifts_of_its_valence_and_conduction_edges_eV": [-0.04, 0.1]}}, "structure_in_r²SCAN+rVV10": {"about": "The atoms within 5.5 Å of the plane where the domains were joined, in Å.", "cell": [[5.083, 0.0, 0.0], [0.0, 2.95, 0.0], [0.0, 1.474, 23.018]], "atoms": ["Si -0.305 1.475 -4.260", "C 2.896 1.475 -4.258", "Si 2.233 0.000 -3.411", "C 0.354 0.000 -3.409", "Si -0.311 0.000 -1.701", "C 2.913 0.000 -1.705", "Si 2.234 1.475 -0.902", "C 0.354 1.475 -0.902", "Si 0.459 1.475 0.911", "C 2.339 1.475 0.911", "Si 3.004 2.950 1.710", "C -0.220 2.950 1.714", "Si 0.460 2.950 3.420", "C 2.339 2.950 3.418", "Si 2.997 1.475 4.268", "C -0.203 1.475 4.267"]}, "notes_on_the_results": {"doubts": ["In r²SCAN+rVV10: The band didn't fully converge, and the largest force at its top is 0.02 eV/Å."]}, "run_times": ["r²SCAN+rVV10 relaxation of the unit cell in our DFT code, with starts or steps proposed by the learned potential PET-MAD, and its Berry phases, 2 runs (4 atoms): 21 to 29 s each on 8 vCPUs (AMD EPYC).", "r²SCAN+rVV10 relaxations and elastic bands of a clean wall in our DFT code, with starts or steps proposed by the learned potential PET-MAD (36 atoms): 279 s on 16 vCPUs (AMD EPYC).", "r²SCAN+rVV10 single points in our DFT code, with a search for lower electronic states (36 atoms): 20 s on 16 vCPUs (AMD EPYC).", "LDA relaxation of the unit cell in our DFT code, with starts or steps proposed by the learned potential PET-MAD, and its Berry phases, 2 runs (4 atoms): 16 to 33 s each on 8 vCPUs (AMD EPYC).", "LDA single points in our DFT code, with a search for lower electronic states (36 atoms): 13 s on 16 vCPUs (AMD EPYC).", "HSE06 relaxation of the unit cell in our DFT code, with starts or steps proposed by the learned potential PET-MAD, 2 runs (4 atoms): 16 to 35 s each on 8 vCPUs (AMD EPYC).", "HSE06 single points in our DFT code, with a search for lower electronic states (36 atoms): 16 s on one H200.", "r²SCAN relaxation of the unit cell in our DFT code, with starts or steps proposed by the learned potential PET-MAD, and its Berry phases, 2 runs (4 atoms): 21 to 41 s each on 8 vCPUs (AMD EPYC).", "r²SCAN relaxations and elastic bands of a clean wall in our DFT code, with starts or steps proposed by the learned potential PET-MAD (36 atoms): 300 s on 16 vCPUs (AMD EPYC).", "r²SCAN single points in our DFT code, with a search for lower electronic states (36 atoms): 17 s on 16 vCPUs (AMD EPYC).", "PBEsol relaxation of the unit cell in our DFT code, with starts or steps proposed by the learned potential PET-MAD, and its Berry phases, 2 runs (4 atoms): 19 to 41 s each on 8 vCPUs (AMD EPYC).", "PBEsol relaxations and elastic bands of a clean wall in our DFT code, with starts or steps proposed by the learned potential PET-MAD (36 atoms): 258 s on 16 vCPUs (AMD EPYC).", "PBEsol single points in our DFT code, with a search for lower electronic states (36 atoms): 11 s on 16 vCPUs (Intel Xeon)."]}